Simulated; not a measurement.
{"formula": "Na2MgUS4", "space_group": "P2/m", "property": "relaxed structure and formation energy", "method": {"name": "r²SCAN", "program": "dft", "known_error": "On compounds of Pa to Cm in our tests, with or without rVV10, it missed over 50 measured formation enthalpies by 0.07 to 0.08 eV per atom and 147 volumes by 2.2% on average. Its competing phases and elements may have used any of our builds. Put on one zero, their energies agreed within 0.13 meV per atom in nine of ten, but about one magnetic run in fifty ended in another state."}, "notes": ["A learned potential took the relaxation's first steps, and DFT finished it. No distortion of lower symmetry was looked for, except any that an order of spins or orbitals brings, so the crystal may be unstable against one.", "The hull is built from a list of measured and predicted phases of these elements, in the same method. Most of those were relaxed by a learned potential and then loosely by DFT, which in a few left the potential's cell as it was.", "In our tests the cohesive energies of Th to Cm missed by up to 1 eV per atom.", "A label such as Na1 counts that element's sites, in the structure's order.", "The formation energy is relative to bcc Na, hcp Mg, α-U and orthorhombic S₈.", "Our list of phases has no other structure of this formula, so none was compared.", "A partly filled 5f shell has several states in r²SCAN, and a calculation can end in one that is up to 0.1 eV per atom above the lowest, with another gap and another ranking of the magnetic orders.", "The moments on uranium are the spins alone, without the orbital moment, which opposes the spin and is usually as large or larger. The real moments on uranium, and their order, may be quite different, or they may vanish.", "Uranium has no stable isotope, so this crystal is radioactive.", "r²SCAN can choose the wrong magnetic order, or give one to a crystal that really has none."], "caution": "Some of these results are doubtful; see the notes after them.", "structure": {"cell": {"a": 6.634, "b": 3.968, "c": 6.971, "beta": 108.69}, "sites": [["Na", "1a", 0, 0, 0], ["Na", "1e", 0.5, 0.5, 0], ["Mg", "1f", 0, 0.5, 0.5], ["U", "1g", 0.5, 0, 0.5], ["S", "2m", 0.2373, 0, 0.7185], ["S", "2n", 0.252, 0.5, 0.2712]], "relaxed_in": "r²SCAN", "before_relaxation": {"source": "a calculated one from the Alexandria database", "space_group": "P2/m", "cell": {"a": 6.665, "b": 3.929, "c": 7.038, "beta": 108.58}, "sites": [["Na", "1a", 0, 0, 0], ["Na", "1e", 0.5, 0.5, 0], ["Mg", "1f", 0, 0.5, 0.5], ["U", "1g", 0.5, 0, 0.5], ["S", "2m", 0.2365, 0, 0.7163], ["S", "2n", 0.2557, 0.5, 0.2733]]}}, "values": {"formation_energy_eV_per_atom": -1.684, "energy_above_hull_meV_per_atom": 24, "cohesive_energy_eV_per_atom": 4.33, "band_gap_eV": 0.46, "gap_is_direct": false, "least_direct_gap_eV": 0.64, "density_g_per_cm3": 4.17, "volume_Å3_per_atom": 21.73, "magnetic_order": "ferromagnetic", "kind_of_order_is_decided_in_this_method": false, "net_moment_μB_per_formula_unit": 2.0, "dimensions_of_bonding": 3, "is_polar": false, "nearest_neighbours_Å": {"Mg–S": 2.65, "U–S": 2.66, "Na–S": 2.88}, "neighbours": {"Na1": "6 S at 2.88 Å [NaS₆ octahedron, angles 83 to 97°]", "Na2": "6 S (2 at 2.88 and 4 at 2.94 Å) [NaS₆ octahedron, angles 84 to 96°]", "Mg": "6 S (2 at 2.65 and 4 at 2.68 Å) [MgS₆ octahedron, angles 85 to 95°]", "U": "6 S (2 at 2.66 and 4 at 2.74 Å) [US₆ octahedron]", "S1": "1 U at 2.66 Å, 2 Mg at 2.68 Å and 3 Na (1 at 2.88 and 2 at 2.94 Å)", "S2": "1 Mg at 2.65 Å, 2 U at 2.74 Å and 3 Na at 2.88 Å"}, "shortest_distances_of_other_pairs_Å": {"Na–Na": 3.87, "Mg–U": 3.87, "Na–Mg": 3.97, "Na–U": 3.97, "Mg–Mg": 3.97, "U–U": 3.97}, "lowest_mixture_of_other_formulas": [{"formula": "Na2US3", "space_group": "C2/m", "share_of_atoms": 0.75, "formation_energy_eV_per_atom": -1.719, "structure_is_from": "the Materials Project"}, {"formula": "MgS", "space_group": "Fm-3m", "share_of_atoms": 0.25, "formation_energy_eV_per_atom": -1.677, "structure_is_from": "the Materials Project"}], "energy_above_that_mixture_meV_per_atom": 24}, "notes_on_the_results": {"notes": ["Another state ties with parallel spins, which are shown by convention.", "Through its 6 S, Na1 shares edges with 6 Na, 4 Mg and 2 U, and corners with 6 U. Through its 6 S, Na2 shares edges with 6 Na, 2 Mg and 4 U, and corners with 6 Mg. Through its 6 S, Mg shares edges with 6 Na, 2 Mg and 4 U, and corners with 6 Na. Through its 6 S, U shares edges with 6 Na, 4 Mg and 2 U, and corners with 6 Na.", "The magnetic order is undecided, since the lowest states are too close to rank with confidence.", "The magnetic order is in doubt, since the runs that ranked the orders may have filled the orbitals differently.", "The band gap is indirect, from the zone-boundary point k = (0, 0, 0.5) to the zone-boundary point k = (0, 0.5, 0.5). Both edges of the gap belong to the majority spin. The least direct gap within one spin lies at the zone-boundary point k = (0.5, 0, −0.5). r²SCAN puts the filled 5f levels of uranium too high and the empty ones too low, so the real gap may be much wider than r²SCAN's. Here k is in the reciprocal axes of the conventional cell.", "Its bands and formation energy have no values with spin–orbit coupling, since the further runs for that didn't find the crystal's gap again, even without the coupling. In r²SCAN their gaps are 0.30 eV with it and none without it, on their own k-mesh."]}, "run_times": {"relaxation_and_ground_state": ["The learned potential PET-OMat, first guess at the structure, which DFT may not use (8 atoms): 8 s on 4 vCPUs (AMD EPYC).", "r²SCAN single point, 9 runs (8 atoms): from 10 s (120 k-points, light settings) to 27 s (120 k-points, spin-polarised, light settings) on 4 vCPUs (Intel Xeon), summing to 2.9 min.", "r²SCAN single point, 14 runs (spin-polarised): from 4 s (16 atoms, 60 k-points, light settings) to 1.9 min (32 atoms, 60 k-points) on 16 vCPUs, summing to 6.0 min.", "r²SCAN relaxation, 2 runs (spin-polarised): 2.8 min (8 atoms, 240 k-points, 6 steps) and 3.2 min (32 atoms, 30 k-points, 2 steps) on 16 vCPUs (Intel Xeon).", "r²SCAN relaxation (32 atoms, 30 k-points, spin-polarised, 2 steps): 2.5 min on 32 vCPUs (Intel Xeon).", "r²SCAN single point, 3 runs (60 k-points, spin-polarised): from 17 s (16 atoms, light settings) to 5.1 min (32 atoms) on 16 vCPUs (Intel Xeon), summing to 10 min.", "r²SCAN single point with band energies, 2 runs (8 atoms, 240 k-points, spin-polarised): 23 s (bands at 219 k-points) and 25 s (bands at 48 k-points) on 16 vCPUs (Intel Xeon).", "r²SCAN single point with band energies (8 atoms, 80 k-points, bands at 19 k-points, spin-polarised): 40 s on 4 vCPUs (Intel Xeon).", "r²SCAN+SOC single point with band energies, 2 runs (8 atoms, 80 k-points): 25 s (with a search for the band edges over many further k-points) and 42 s (bands at 19 k-points) on 16 vCPUs (Intel Xeon).", "Together these used 8.0 vCPU-hours."]}}